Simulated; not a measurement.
{"formula": "SrFeCoSi2", "space_group": "I-4m2", "property": "magnetic ordering temperature, exchange couplings and magnons", "method": {"name": "r²SCAN linear response, with a classical Monte Carlo", "program": "The DFT code and UppASD 6.0.2"}, "notes": ["The spins are turned slightly, with all the electrons free to relax, and the energy is mapped on E = −Σ J e·e over pairs of unit vectors, so a positive J favours parallel spins.", "The Curie–Weiss temperature is much rougher than an ordering temperature, and can have the wrong sign where couplings compete.", "A coupling's neighbours are the number of such pairs that an atom of its first site has, on average.", "The remaining notes are on the crystal's structure and ground state.", "r²SCAN puts the magnetic metals Cr, Fe and Co too low in energy beside many of their compounds, so one that has been made can seem unstable, most of all where that element is among its competing phases.", "r²SCAN can give a metal moments that are too large, or that the real one lacks, and can choose the wrong order."], "caution": "Some of these results are doubtful; see the notes after them.", "values": {"curie_temperature_K": 171, "mean_field_temperature_K": 453, "curie_weiss_temperature_K": -862, "model_keeps_the_order": true, "magnon_bandwidth_meV": 432, "mean_spins_with_what_they_induce_μB": {"Fe": 1.21, "Co": 0.57}, "chief_couplings": [{"pair": "Fe–Co", "distance_Å": 2.84, "neighbours": 4, "spins": "opposed", "J_meV": -43.7}, {"pair": "Fe–Co", "distance_Å": 8.51, "neighbours": 4, "spins": "opposed", "J_meV": -3.7}, {"pair": "Fe–Fe", "distance_Å": 4.01, "neighbours": 4, "spins": "parallel", "J_meV": -9.7}, {"pair": "Fe–Fe", "distance_Å": 5.67, "neighbours": 4, "spins": "parallel", "J_meV": -15.9}, {"pair": "Fe–Fe", "distance_Å": 6.0, "neighbours": 8, "spins": "parallel", "J_meV": 1.9}, {"pair": "Co–Co", "distance_Å": 4.01, "neighbours": 4, "spins": "parallel", "J_meV": -7.5}, {"pair": "Co–Co", "distance_Å": 5.67, "neighbours": 4, "spins": "parallel", "J_meV": -5.7}]}, "structure": {"cell": {"a": 4.01, "c": 10.572}, "sites": [["Sr", "2a", 0, 0, 0], ["Fe", "2c", 0, 0.5, 0.25], ["Co", "2d", 0, 0.5, 0.75], ["Si", "4e", 0, 0, 0.3491]], "relaxed_in": "r²SCAN", "starting_structure": "a calculated one from the Alexandria database"}, "ground_state": {"method": "r²SCAN", "program": "dft", "energy_above_hull_meV_per_atom": 108, "magnetic_order": "ferrimagnetic", "kind_of_order_is_decided_in_this_method": false}, "notes_on_the_results": {"notes": ["In this calculation it is a metal.", "All of one atom's couplings add up to: Fe +107, Co +127 meV. In such a sum each counts as positive where it favours this order. The model fades them out between 12 and 24 Å, and each sum is of the faded ones, though the chief couplings are given whole. In the model, parallel spins lie 189 meV per spin above this order, with the structure held.", "This order isn't quite stable in the model, but cooling it in UppASD finds nothing that is lower by a thousandth of its energy.", "In one direction its order has next to no stiffness, since its layers or chains are hardly coupled or since couplings cancel, and a lone layer or chain of such spins never quite orders. So the Monte Carlo's figure is only an estimate: the temperature at which the order spreads across the finite sample that was simulated, or across one of its layers. Whether and where the real crystal orders would depend on its anisotropy and on quantum fluctuations, which are left out. Couplings that oppose this order cancel 46% of those that favour it. The Monte Carlo's figure is sensitive to errors in that share. In a ferrimagnet the Curie–Weiss temperature describes only the susceptibility far above the transition, and says little about the transition itself.", "The magnons are from linear spin-wave theory without anisotropy, and some spins twist almost freely, at least in one direction, so no stiffness is given for the long waves. The higher magnons would be broadened by the electrons' spin flips.", "The response is on a k-mesh of 1,125 points, with a smearing of 0.1 eV.", "A metal's distant couplings converge slowly. In our test on 142 metals of up to 16 atoms, by the force theorem, a k-mesh 1.5 times as fine, with the couplings faded out by 36 Å, changed the mean-field temperature by a median 1%. It changed those stiffnesses and magnon speeds that we would give as values by a median 3%, and one in ten by over 14%, and it reversed the order's stability against small turns in 9 of the metals.", "The remaining notes are on the crystal's structure and ground state.", "The magnetic order is undecided, since the lowest states are too close to rank with confidence."]}, "run_times": {"this_property": ["r²SCAN single point (5 atoms, 200 k-points, spin-polarised, light settings): 10 s on 4 vCPUs (Intel Xeon).", "r²SCAN single point with exchange couplings (5 atoms, 1,125 k-points, spin-polarised): 7.6 min on 4 vCPUs (Intel Xeon).", "UppASD, classical Heisenberg Monte Carlo temperature scan with the model's ground state and spin waves (2 spins and 1,372 couplings per cell, supercells of some thousands of spins): 9.5 min on 4 vCPUs (AMD EPYC).", "Together these used 69 vCPU-minutes."]}}